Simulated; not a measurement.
{"formula": "Ba3Ca7", "space_group": "C2/m", "property": "magnetic moments under pressure", "method": {"name": "r²SCAN, from cells of slightly less and more volume with the shape and atoms relaxed, at 0 K", "program": "dft", "known_error": "In our tests of r²SCAN on three strongly magnetic metals, the net moment's fall with pressure was within 12% of the measured one in two of them, but three times too small in YFe₂, and in 29 crystals whose d ln m/d ln V was 1 or more, another meta-GGA found no magnetic order in half, and typically differed by a factor of two in the rest."}, "caution": "The crystal's structure or ground state is in some doubt; see the notes after the results.", "structure": {"cell": {"a": 23.663, "b": 4.666, "c": 9.089, "beta": 101.65}, "sites": [["Ba", "2a", 0, 0, 0], ["Ba", "4i", 0.199, 0, 0.6131], ["Ca", "2c", 0, 0, 0.5], ["Ca", "4i", 0.1926, 0, 0.0834], ["Ca", "4i", 0.4052, 0, 0.2068], ["Ca", "4i", 0.4006, 0, 0.6961]], "relaxed_in": "r²SCAN", "starting_structure": "a calculated one from the Alexandria database"}, "values": {"log_moment_slope_with_log_volume": 0.14, "hydrostatic_bulk_modulus_GPa": 13.4}, "ground_state": {"method": "r²SCAN", "program": "dft", "energy_above_hull_meV_per_atom": 31, "magnetic_order": "antiferromagnetic"}, "notes_on_the_results": {"notes": ["With 2% less and more volume (steps of 0.02 in ln V), and the shape and atoms relaxed, in the same magnetic order, the pressure changes by +0.28 and −0.26 GPa, which is a bulk modulus of 13.4 GPa. Each 1% of volume changes a by 0.37%, b by 0.28% and c by 0.34%, and the angles too.", "The integral of the spin density's size, which is 0.51 μB per atom, changes by −0.31% when squeezed and by +0.24% when stretched, so d ln m/d ln V is 0.14.", "The remaining notes are on the crystal's structure and ground state.", "The crystal's relaxation moved far from the starting structure.", "Only some starts reach its moments, and DFT often gives such a metal moments that the real one lacks, so this one's may not be real."]}, "run_times": {"this_property": ["r²SCAN relaxation in a fixed cell, 9 runs (20 atoms, 108 k-points, spin-polarised): from 98 s (1 step) to 6.9 min (3 steps) on 16 vCPUs, summing to 43 min."]}}